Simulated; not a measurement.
{"series": "C on O's site in different crystals, at a charge of +4, as a scatterer of heat", "what_changes": "the host, in order of its own conductivity", "about": "These values are gathered from the members' own records, and the series may have further members that aren't given here. A pair of members is compared in the methods that have both. The methods disagree on it if two put it in opposite orders, each by more than any stated margin, and it's otherwise too close to tell if one is within that margin. Signs are counted likewise. A percentage is null where the mean size is within the margin. Agreement between methods doesn't show that they're right.", "quantities": [{"quantity": "the thermal resistivity that 1e20 defects per cm³ add at 300 K, in m K/kW", "methods_and_checks": ["Each value is from VASP's force constants in that method, our T-matrix for one defect, and phono3py's Boltzmann equation, with our own sum over the three lowest branches. HSE06 and PBEsol take part of their force constants from r²SCAN, so the three aren't independent. Scattering by free carriers is left out, and for dopants that give them the measured added resistivity is typically four times r²SCAN's. For other impurities r²SCAN's is typically off by a factor of 1.6, either way. Both missed our pass mark of 1.5. Defects nearly always lower the conductivity, so the tally of signs says little here."], "members": [{"member": "In2O3", "note": "It's rough in every method, for a reason that its own record gives. In r²SCAN the guest has moved 2.2 Å off the site of the O that it replaces, so it isn't a plain substitution, and is more like an interstitial beside a vacancy.", "r²SCAN": 44.2, "HSE06": 38.5, "PBEsol": 44.7}, {"member": "monoclinic HfO2", "note": "It's at 4e (0.4295, 0.1655, 0.6568). In r²SCAN the guest has moved 1.2 Å off the site of the O that it replaces, so it isn't a plain substitution, and is more like an interstitial beside a vacancy.", "r²SCAN": 33.7, "HSE06": 34.6, "PBEsol": 35.9}, {"member": "α-Ga2O3", "note": "In r²SCAN the guest has moved 1.5 Å off the site of the O that it replaces, so it isn't a plain substitution, and is more like an interstitial beside a vacancy.", "r²SCAN": 41.0, "HSE06": 44.7, "PBEsol": 47.6}, {"member": "β-Ga2O3", "note": "It's rough in every method, for a reason that its own record gives. It's at 4i (0.4963, 0, 0.7561). In r²SCAN the guest has moved 2.9 Å off the site of the O that it replaces, so it isn't a plain substitution, and is more like an interstitial beside a vacancy.", "r²SCAN": 29.9, "HSE06": 30.2, "PBEsol": 32.8}, {"member": "Al2O3", "note": "In r²SCAN the guest has moved 1.4 Å off the site of the O that it replaces, so it isn't a plain substitution, and is more like an interstitial beside a vacancy.", "r²SCAN": 14.9, "HSE06": 15.3, "PBEsol": 16.2}, {"member": "SnO2", "note": "It's rough in HSE06, for a reason that its own record gives. In r²SCAN the guest has moved 3.0 Å off the site of the O that it replaces, so it isn't a plain substitution, and is more like an interstitial beside a vacancy.", "r²SCAN": 32.3, "HSE06": 31.6, "PBEsol": 37.8}, {"member": "MgO", "note": "In r²SCAN the guest has moved 1.8 Å off the site of the O that it replaces, so it isn't a plain substitution, and is more like an interstitial beside a vacancy.", "r²SCAN": 14.1, "HSE06": 14.0, "PBEsol": 15.3}], "agreement": {"all methods": {"on_each_member's_sign": {"agree": 7, "disagree": 0}, "on_each_pair's_order": {"agree": 19, "disagree": 2}}, "HSE06 against r²SCAN": {"on_each_member's_sign": {"agree": 7, "disagree": 0}, "on_each_pair's_order": {"agree": 20, "disagree": 1}, "mean_difference": -0.171, "mean_absolute_difference_as_percent_of_the_mean_size": 5.6, "mean_absolute_difference_in_changes_between_members_as_percent_of_their_mean_size": 21.8}, "PBEsol against r²SCAN": {"on_each_member's_sign": {"agree": 7, "disagree": 0}, "on_each_pair's_order": {"agree": 19, "disagree": 2}, "mean_difference": 2.89, "mean_absolute_difference_as_percent_of_the_mean_size": 9.6, "mean_absolute_difference_in_changes_between_members_as_percent_of_their_mean_size": 19.5}}}, {"quantity": "the fall in the conductivity, as a mean over directions, at 300 K with 1e20 defects per cm³, in per cent", "methods_and_checks": ["Each value is from VASP's force constants in that method, our T-matrix for one defect, and phono3py's Boltzmann equation, with our own sum over the three lowest branches. HSE06 and PBEsol take part of their force constants from r²SCAN, so the three aren't independent. Scattering by free carriers is left out, and for dopants that give them the measured added resistivity is typically four times r²SCAN's. For other impurities r²SCAN's is typically off by a factor of 1.6, either way. Both missed our pass mark of 1.5. Defects nearly always lower the conductivity, so the tally of signs says little here."], "members": [{"member": "In2O3", "note": "It's rough in every method, for a reason that its own record gives. In r²SCAN the guest has moved 2.2 Å off the site of the O that it replaces, so it isn't a plain substitution, and is more like an interstitial beside a vacancy.", "r²SCAN": 36.3, "HSE06": 32.1, "PBEsol": 35.3}, {"member": "monoclinic HfO2", "note": "It's at 4e (0.4295, 0.1655, 0.6568). In r²SCAN the guest has moved 1.2 Å off the site of the O that it replaces, so it isn't a plain substitution, and is more like an interstitial beside a vacancy.", "r²SCAN": 30.6, "HSE06": 31.1, "PBEsol": 32.2}, {"member": "α-Ga2O3", "note": "In r²SCAN the guest has moved 1.5 Å off the site of the O that it replaces, so it isn't a plain substitution, and is more like an interstitial beside a vacancy.", "r²SCAN": 39.9, "HSE06": 39.5, "PBEsol": 41.8}, {"member": "β-Ga2O3", "note": "It's rough in every method, for a reason that its own record gives. It's at 4i (0.4963, 0, 0.7561). In r²SCAN the guest has moved 2.9 Å off the site of the O that it replaces, so it isn't a plain substitution, and is more like an interstitial beside a vacancy.", "r²SCAN": 36.2, "HSE06": 33.1, "PBEsol": 36.1}, {"member": "Al2O3", "note": "In r²SCAN the guest has moved 1.4 Å off the site of the O that it replaces, so it isn't a plain substitution, and is more like an interstitial beside a vacancy.", "r²SCAN": 36.6, "HSE06": 35.9, "PBEsol": 36.8}, {"member": "SnO2", "note": "It's rough in HSE06, for a reason that its own record gives. In r²SCAN the guest has moved 3.0 Å off the site of the O that it replaces, so it isn't a plain substitution, and is more like an interstitial beside a vacancy.", "r²SCAN": 60.5, "HSE06": 60.2, "PBEsol": 59.4}, {"member": "MgO", "note": "In r²SCAN the guest has moved 1.8 Å off the site of the O that it replaces, so it isn't a plain substitution, and is more like an interstitial beside a vacancy.", "r²SCAN": 41.5, "HSE06": 41.7, "PBEsol": 43.5}], "agreement": {"margin": 1.0, "all methods": {"on_each_member's_sign": {"agree": 7, "disagree": 0}, "on_each_pair's_order": {"agree": 17, "disagree": 0, "too_close_to_tell": 4}}, "HSE06 against r²SCAN": {"on_each_member's_sign": {"agree": 7, "disagree": 0}, "on_each_pair's_order": {"agree": 17, "disagree": 0, "too_close_to_tell": 4}, "mean_difference": -1.14, "mean_absolute_difference_as_percent_of_the_mean_size": 3.3, "mean_absolute_difference_in_changes_between_members_as_percent_of_their_mean_size": 20.3}, "PBEsol against r²SCAN": {"on_each_member's_sign": {"agree": 7, "disagree": 0}, "on_each_pair's_order": {"agree": 18, "disagree": 0, "too_close_to_tell": 3}, "mean_difference": 0.5, "mean_absolute_difference_as_percent_of_the_mean_size": 2.8, "mean_absolute_difference_in_changes_between_members_as_percent_of_their_mean_size": 16.2}}}, {"quantity": "the guest's mean stiffness against being moved alone, as a change in per cent from that of the atom that it replaces", "methods_and_checks": ["Each value is from VASP's force constants in that method, our T-matrix for one defect, and phono3py's Boltzmann equation, with our own sum over the three lowest branches. HSE06 and PBEsol take part of their force constants from r²SCAN, so the three aren't independent. Scattering by free carriers is left out, and for dopants that give them the measured added resistivity is typically four times r²SCAN's. For other impurities r²SCAN's is typically off by a factor of 1.6, either way. Both missed our pass mark of 1.5."], "members": [{"member": "In2O3", "note": "It's rough in every method, for a reason that its own record gives. In r²SCAN the guest has moved 2.2 Å off the site of the O that it replaces, so it isn't a plain substitution, and is more like an interstitial beside a vacancy.", "r²SCAN": 209.0, "HSE06": 234.0, "PBEsol": 228.0}, {"member": "monoclinic HfO2", "note": "It's at 4e (0.4295, 0.1655, 0.6568). In r²SCAN the guest has moved 1.2 Å off the site of the O that it replaces, so it isn't a plain substitution, and is more like an interstitial beside a vacancy.", "r²SCAN": 100.0, "HSE06": 116.0, "PBEsol": 101.0}, {"member": "α-Ga2O3", "note": "In r²SCAN the guest has moved 1.5 Å off the site of the O that it replaces, so it isn't a plain substitution, and is more like an interstitial beside a vacancy.", "r²SCAN": 89.0, "HSE06": 106.0, "PBEsol": 105.0}, {"member": "β-Ga2O3", "note": "It's rough in every method, for a reason that its own record gives. It's at 4i (0.4963, 0, 0.7561). In r²SCAN the guest has moved 2.9 Å off the site of the O that it replaces, so it isn't a plain substitution, and is more like an interstitial beside a vacancy.", "r²SCAN": 199.0, "HSE06": 223.0, "PBEsol": 212.0}, {"member": "Al2O3", "note": "In r²SCAN the guest has moved 1.4 Å off the site of the O that it replaces, so it isn't a plain substitution, and is more like an interstitial beside a vacancy.", "r²SCAN": 63.0, "HSE06": 77.0, "PBEsol": 74.0}, {"member": "SnO2", "note": "It's rough in HSE06, for a reason that its own record gives. In r²SCAN the guest has moved 3.0 Å off the site of the O that it replaces, so it isn't a plain substitution, and is more like an interstitial beside a vacancy.", "r²SCAN": 230.0, "HSE06": 250.0, "PBEsol": 246.0}, {"member": "MgO", "note": "In r²SCAN the guest has moved 1.8 Å off the site of the O that it replaces, so it isn't a plain substitution, and is more like an interstitial beside a vacancy.", "r²SCAN": 112.0, "HSE06": 134.0, "PBEsol": 123.0}], "agreement": {"margin": 2.0, "all methods": {"on_each_member's_sign": {"agree": 7, "disagree": 0}, "on_each_pair's_order": {"agree": 20, "disagree": 1}}, "HSE06 against r²SCAN": {"on_each_member's_sign": {"agree": 7, "disagree": 0}, "on_each_pair's_order": {"agree": 21, "disagree": 0}, "mean_difference": 19.7, "mean_absolute_difference_as_percent_of_the_mean_size": 13.8, "mean_absolute_difference_in_changes_between_members_as_percent_of_their_mean_size": 6.4}, "PBEsol against r²SCAN": {"on_each_member's_sign": {"agree": 7, "disagree": 0}, "on_each_pair's_order": {"agree": 20, "disagree": 1}, "mean_difference": 12.4, "mean_absolute_difference_as_percent_of_the_mean_size": 8.7, "mean_absolute_difference_in_changes_between_members_as_percent_of_their_mean_size": 8.2}}}]}